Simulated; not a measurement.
{"formula": "Mg3(BO3)2", "space_group": "Pnnm", "property": "point defect", "of": {"defect": "Mg vacancy", "site": ["Mg", "2a", 0, 0, 0]}, "method": {"name": "HSE06 supercell at one k-point, with the atoms held where r²SCAN left them after a search in PBEsol, and corrected for its size", "program": "VASP 6.6.1, with our DFT code for the band gap and the permittivities, and pydefect 0.10.1 for the correction", "known_error": "This sort of defect wasn't checked systematically, but donors' levels deeper than 0.1 eV were 0.3 eV from measured ones on average, and anion vacancies' 0.5 eV; it binds localised holes less deeply than our study in r²SCAN, by up to 2 eV in the widest gaps."}, "notes": ["At a charge of 0 or above, the vacancy's holes can bond the anions around it in many ways. So further starting structures brought those anions together, or moved one towards the empty site. The most promising new structures, if any, were also relaxed in r²SCAN, and count where it finds them clearly lower. A still lower one isn't ruled out.", "Only the nearest neighbours are listed, so longer bonds may be left out.", "The remaining notes are on the crystal's structure and ground state.", "The gap in r²SCAN is typically 20 to 30% too narrow, by our tests."], "caution": "Some of these results are doubtful; see the notes after them.", "values": {"host_band_gap_eV": 7.27, "stable_charges": null, "transition_levels": [{"charges": "+2/+1", "above_valence_band_eV": null, "below_conduction_band_eV": null}, {"charges": "+1/-1", "above_valence_band_eV": null, "below_conduction_band_eV": null}, {"charges": "-1/-2", "above_valence_band_eV": 1.91, "below_conduction_band_eV": 5.36}]}, "structure": {"cell": {"a": 4.499, "b": 5.39, "c": 8.411}, "sites": [["Mg", "2a", 0, 0, 0], ["Mg", "4f", 0, 0.5, 0.1867], ["B", "4g", 0.4539, 0.2555, 0], ["O", "4g", 0.2508, 0.6793, 0], ["O", "8h", 0.2019, 0.7044, 0.3609]], "relaxed_in": "r²SCAN", "starting_structure": "a measured one from the Crystallography Open Database"}, "ground_state": {"method": "r²SCAN", "program": "our DFT code", "energy_above_hull_meV_per_atom": 0, "magnetic_order": "none"}, "notes_on_the_results": {"notes": ["Charges from +2 to −2 were calculated, in a supercell of 88 atoms whose images lie 10.0 Å apart. There, at one mean-value k-point, away from Γ, VASP relaxed 29 defect structures with PBEsol, and then, with r²SCAN, the best at each charge that the defect held. A relaxation stops, often at its first step in the second functional, once it is predicted to gain under 4 meV more in the first or 8 meV in the second, and that gain is counted. One that runs out of steps may have up to 50 meV left. The size correction (after Kumagai and Oba) uses a static permittivity of 7.0 to 7.4 by axis. Of two sites it is on the one that is lowest at a charge of −2, by 1.25 eV in PBEsol. Its other charges were started only there, and on another site its levels may differ.", "VASP then ran HSE06 on four of the defect's structures and on the perfect cell, with the atoms held. Those are the states that were stable in r²SCAN or might become so, and the hybrid hasn't tested any other charge. The valence-band top is the perfect cell's highest level, moved by r²SCAN's step from its k-point to the true top, and the gap of 7.3 eV is HSE06's by our DFT code.", "As the Fermi level rises through the gap, the defect's charge seems to go from +2 to +1, then −1, then −2. (+2/+1) isn't settled, and came out 0.69 eV above the valence-band top and 6.58 eV below the conduction-band bottom. (+1/−1) isn't settled: at a charge of 0, a further hole may well be held like the one before it, but this method can't show by how much. Whatever that state's energy, the charges +1 and −1 cross 1.12 eV above the valence-band top and 6.15 eV below the conduction-band bottom, so the acceptor level is at least that deep. The charge of +1 may not be stable at all, since the state at a charge of 0 may lie lower. (−1/−2) lies 1.91 eV above the valence-band top and 5.36 eV below the conduction-band bottom.", "Counting from the valence-band top, the study from r²SCAN's energies, in the same gap, has (+2/−1) unsettled at 0.61 eV; (−1/−2) at 2.92 eV. That study's energy at a charge of −1 isn't plain r²SCAN's, whose self-interaction tends to spread a carrier. The trapped hole's energy is taken from its orbital, as calculated in the same structure without that carrier. Not all of that study's levels are settled.", "At a charge of −2, its 6 nearest O (at first 2.06 to 2.09 Å away) move by 0.1 to 0.5 Å outwards, and its 2 nearest B (at first 2.46 Å away) move by under 0.05 Å on average. At a charge of −1, with one unpaired electron and 86% of the atoms' spin on two O, its 6 nearest O (at first 2.06 to 2.09 Å away) move by up to 0.5 Å outwards, and its 2 nearest B (at first 2.46 Å away) move about 0.05 Å outwards. At a charge of +1, with one unpaired electron and 76% of the atoms' spin on one O, one O atom nearby moves 2.1 Å, into the empty site, and then has 1 O at 1.38 Å. At a charge of +2, one O atom nearby moves 2.1 Å, into the empty site, and then has 2 O at 1.43 to 1.52 Å.", "At a charge of +2, HSE06 leaves a force of 1.2 eV/Å, net of any in the perfect cell, on an atom, so that state might gain up to some tenths of an eV by relaxing. With self-interaction taken out, the study in r²SCAN traps a hole 2.92 eV from the valence-band top, at a charge of −1. Methods can differ by half an eV or more on such a carrier, even on one structure.", "HSE06 often makes so wide a gap too narrow, by a few tenths of an eV or, in the widest, by over 2 eV, so levels may lie further from one edge or both than is given, and one just inside the true gap may be missed."]}, "run_times": {"this_property": ["Our DFT code, r²SCAN single point (22 atoms, 48 k-points): 7 s on 4 vCPUs (AMD EPYC).", "Our DFT code, HSE06 single point with band energies (22 atoms, 32 k-points, bands at 1 k-point): 38 s on 16 vCPUs (AMD EPYC).", "Our DFT code, r²SCAN single point with band energies (22 atoms, 108 k-points, bands at 4 k-points): 11 s on 4 vCPUs (AMD EPYC).", "Our DFT code, r²SCAN DFPT Γ-point phonons, permittivity and Born charges with their ground state (22 atoms, 48 k-points, further k-points of its own for the field's response): 25 s on 16 vCPUs (AMD EPYC).", "pydefect, finite-size charge corrections, 36 runs: 2 to 3 s each on 4 vCPUs, summing to 82 s.", "Its runs, timed or not, include those on the perfect crystal, and the semilocal search for the defect's structures."]}}